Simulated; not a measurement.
{"formula": "BaHoFe2O5", "space_group": "Pmma", "property": "lattice thermal conductivity", "of": {"temperature_K": 300}, "method": {"name": "harmonic phonons by finite displacements in r²SCAN+U", "program": "Our DFT code for the forces and phonopy 4.13 for the interpolation, with our own scripts for the force constants and sums", "known_error": "In our tests of r²SCAN, 11 of 136 crystals with a measured structure had an imaginary mode, and in 7 crystals whose lowest mode was at 20i to 73i cm⁻¹, VASP's lay within 9 cm⁻¹ of it."}, "notes": ["Wavevectors q are in the reciprocal axes of the conventional cell.", "Our tests of these vibrations against measurement had no crystal with a partly filled 4f shell in the core.", "The remaining notes are on the crystal's structure and ground state.", "Ho is calculated as trivalent, with its 4f electrons held in the core, so their moment and levels are left out. Its PAW file is pslibrary's, regenerated with an added f projector that was set by agreement with VASP.", "In our tests on oxides, the gap in r²SCAN with a U missed measured ones by 0.5 eV on average, and was about as often too wide as too narrow.", "r²SCAN+U can choose the wrong magnetic order, or give one to a crystal that really has none."], "caution": "Some of these results are doubtful; see the notes after them.", "values": {"conductivity_W_per_m_K": null}, "structure": {"cell": {"a": 8.042, "b": 3.836, "c": 7.548}, "sites": [["Ba", "2a", 0, 0, 0], ["Ho", "2c", 0, 0, 0.5], ["Fe", "2f", 0.25, 0.5, 0.2561], ["Fe", "2f", 0.25, 0.5, 0.7299], ["O", "2e", 0.25, 0, 0.3159], ["O", "2e", 0.25, 0, 0.6758], ["O", "2f", 0.25, 0.5, 0.0052], ["O", "4j", 0.0125, 0.5, 0.3144]], "relaxed_in": "r²SCAN+U (U = 2.5 eV on Fe)", "starting_structure": "a measured one from the Crystallography Open Database"}, "ground_state": {"method": "r²SCAN+U", "program": "our DFT code", "energy_above_hull_meV_per_atom": 14, "magnetic_order_without_4f_moments": "antiferromagnetic"}, "notes_on_the_results": {"notes": ["No conductivity was calculated, since the Boltzmann equation needs every phonon to be real.", "There are imaginary modes at 2 of the 8 wavevectors that were calculated. The lowest calculated mode is 80i cm⁻¹ at q = (0, 1/2, 0). It has 97% of its kinetic energy on O. O moves furthest. So the crystal would distort at 0 K, unless zero-point motion prevents it. Heat can make such a structure stable, which harmonic phonons can't show.", "The remaining notes are on the crystal's structure and ground state.", "The lowest calculated mixture of competing phases rests on the fitted energy of Fe, with which that metal's compounds are usually off by 0.1 eV for each of its atoms, and seldom by over 0.3. Alloys and other metal-rich compounds of Fe are left out in r²SCAN+U, and one of them might lower the mixture."]}, "run_times": {"this_property": ["Our DFT code, r²SCAN+U single point, 83 runs (spin-polarised): from 40 s (36 atoms, 48 k-points) to 4.2 min (72 atoms, 24 k-points) on 16 vCPUs, summing to 3.2 h.", "Our DFT code, PBEsol+U single point, 2 runs (36 atoms, 3×3×3 k-mesh, spin-polarised): 34 to 40 s each on 4 vCPUs (AMD EPYC).", "Our DFT code, PBEsol+U search for the lowest filling of the orbitals (36 atoms, 8 k-points, spin-polarised, light settings): 86 s on 4 vCPUs (AMD EPYC).", "Our DFT code, PBEsol+U relaxation, 2 runs (36 atoms, spin-polarised): 78 s (96 k-points, 2 steps) and 2.3 min (3×3×3 k-mesh, 12 steps) on 16 vCPUs (AMD EPYC).", "Our DFT code, PBEsol+U single point with band energies, 3 runs (36 atoms, 96 k-points, spin-polarised): from 42 s (bands at 11 k-points) to 72 s (bands at 53 k-points) on 16 vCPUs (AMD EPYC), summing to 3.0 min.", "Our DFT code, PBEsol+U DFPT permittivity and Born charges with their ground state (36 atoms, 54 k-points, 96-point k-mesh for the field's response in a reduced basis, spin-polarised): 13 min on 32 vCPUs (AMD EPYC).", "phonopy, phonon spectrum and thermal properties from given force constants (18 atoms): 8 s on 4 vCPUs (Intel Xeon).", "phonopy, phonon density of states from given force constants (18 atoms): 2 s on 4 vCPUs (Intel Xeon).", "Together these used 59 vCPU-hours."]}}